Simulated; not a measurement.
{"formula": "HgZn3Se4", "space_group": "Pmn2_1", "property": "doping limits", "method": {"name": "r²SCAN+rVV10 supercells of the charged native defects, at one k-point, corrected for their size, and set against HSE06's band edges", "program": "VASP 6.6.1, with our DFT code for the band edges and the permittivity, and pydefect 0.10.1 for the correction", "known_error": "Where two crystals' limits differed by 0.75 eV or more, the one with the lower value had reached the higher measured carrier density in 26 of 26 p-type pairs, mostly against three oxides, and 36 of 47 n-type ones, and in wide gaps the limits can be too hopeful by 0.7 eV or more."}, "notes": ["The limits are from vacancies of Hg, Zn and Se; interstitial Hg, Zn and Se; the antisites Se on Hg, Se on Zn, Hg on Se and Zn on Se. Net charges are in brackets, with any spin. With its electrons paired, each is taken at its usual charges, or, if it has none, at growing charges of both signs, up to one that is too great for it, and beyond 4 only as far as its ions' full charges lead. Unpaired electrons are tried where one of those states has a level for them. A listed state needn't be the defect's stable one anywhere in the gap, and at a high charge may include carriers that the host traps beside it. The supercell has 48 atoms, and its images lie 9.7 Å apart. There, at one mean-value k-point, away from Γ, VASP relaxed 87 defect structures with PBEsol, and then, with r²SCAN+rVV10, each defect's best at each charge that it held. A relaxation stops, often at its first step in the second functional, once it is predicted to gain under 4 meV more in the first or 8 meV in the second, and that gain is counted. One that runs out of steps may have up to 50 meV left. The size correction (after Kumagai and Oba) uses a static permittivity of 10.9 to 11.7 by axis.", "A limit is the Fermi level at which the first of these native defects costs nothing, and says nothing of whether a dopant dissolves or is shallow.", "The remaining notes are on the crystal's structure and ground state.", "Without spin–orbit coupling, a narrow gap in r²SCAN+rVV10 of a compound of Sb, Te, Hg or Tl can be too wide as well as too narrow."], "caution": "Some of these results are doubtful; see the notes after them.", "values": {"host_band_gap_eV": 1.69, "p_type_limit_above_valence_band_eV": -0.39, "n_type_limit_below_conduction_band_eV": 0.07, "growth_for_these_limits": "the best for each doping"}, "structure": {"cell": {"a": 8.127, "b": 7.031, "c": 6.69}, "sites": [["Hg", "2a", 0, 0.1651, 0], ["Zn", "2a", 0, 0.8261, 0.4948], ["Zn", "4b", 0.2495, 0.3357, 0.4927], ["Se", "2a", 0, 0.161, 0.3953], ["Se", "2a", 0, 0.8109, 0.86], ["Se", "4b", 0.2364, 0.6579, 0.3583]], "relaxed_in": "r²SCAN+rVV10", "starting_structure": "a calculated one from the Alexandria database"}, "ground_state": {"method": "r²SCAN+rVV10", "program": "our DFT code", "energy_above_hull_meV_per_atom": 15, "magnetic_order": "none"}, "notes_on_the_results": {"notes": ["Aligned by the mean electrostatic potential, HSE06's valence-band top lies 0.30 eV below r²SCAN+rVV10's, and its conduction-band bottom 0.28 eV above r²SCAN+rVV10's, whose gap is 1.12 eV with the supercell's settings. These values leave out spin–orbit coupling, which narrows the ground state's gap by 0.10 eV. The chemical potentials are bounded by the crystal's competing phases, calculated in our DFT code with r²SCAN+rVV10 at 0 K. Any lower form of its own formula is ignored. These energies put the crystal 15 meV per atom above its competing phases of other formulas, which is within the functional's error, so it is taken as level with them, which narrows the chemical potentials' range or fixes them.", "p-type limit: −0.39 eV, counted from the valence-band top into the gap, and so inside the band. Only with the Fermi level there would interstitial Hg (2+) cost nothing. This is with chemical potentials, counted from the elements at 0 K, of −0.51 eV for Hg, −1.66 eV for Zn and 0.00 eV for Se, in equilibrium with elemental Se, solid HgSe from the Materials Project and solid ZnSe from the Materials Project.", "In that growth, with the Fermi level at the valence-band top, the formation energies, in the order in which the donors would pin it, are 0.79 eV for interstitial Hg (2+), 0.90 eV for Se on Zn (2+), 1.03 eV for interstitial Zn (2+), 1.18 eV for Se on Hg (2+), 1.26 eV for Hg on Se (2+), 1.37 eV for the Se vacancy (2+), 3.33 eV for Zn on Se (4+), 1.12 eV for Se on Zn (+, spin 1/2), 1.19 eV for Se on Hg (+, spin 1/2), 3.88 eV for Zn on Se (3+, spin 1/2), 3.53 eV for Zn on Se (2+), 2.10 eV for interstitial Hg (+, spin 1/2), 2.42 eV for interstitial Zn (+, spin 1/2), 2.54 eV for Hg on Se (+, spin 1/2) and 4.34 eV for Zn on Se (+, spin 1/2). Where a defect costs more at a greater charge, by these energies it never takes that charge with the Fermi level in the gap. Interstitial Hg (2+) has 2 Se at 2.46 Å and 1 Hg at 2.87 Å, and one Hg atom has moved 1.3 Å away from it.", "n-type limit: 0.07 eV, counted from the conduction-band bottom into the gap. With the Fermi level there, the Zn vacancy (2−) costs nothing. By HSE06's edges that is too near the edge to tell whether n-type doping is hindered. This is with chemical potentials, counted from the elements at 0 K, of 0.00 eV for Hg, −1.15 eV for Zn and −0.51 eV for Se, in equilibrium with elemental Hg, solid HgSe from the Materials Project and solid ZnSe from the Materials Project.", "In that growth, with the Fermi level at the conduction-band bottom, the formation energies, in the order in which the acceptors would pin it, are −0.15 eV for the Zn vacancy (2−), 0.03 eV for the Hg vacancy (2−), 2.36 eV for the Se vacancy (2−), 1.19 eV for the Zn vacancy (−, spin 1/2), 5.26 eV for Hg on Se (4−), 1.43 eV for the Hg vacancy (−, spin 1/2), 4.39 eV for Hg on Se (3−, spin 1/2), 3.27 eV for interstitial Se (2−), 6.68 eV for Zn on Se (4−), 3.39 eV for Hg on Se (2−), 5.66 eV for Zn on Se (3−, spin 1/2), 2.20 eV for the Se vacancy (−, spin 1/2), 4.53 eV for Zn on Se (2−), 2.89 eV for Hg on Se (−, spin 1/2), 3.16 eV for interstitial Se (−, spin 1/2) and 4.20 eV for Zn on Se (−, spin 1/2). Where a defect costs more at a greater charge, by these energies it never takes that charge with the Fermi level in the gap. Around the Zn vacancy (2−), its 4 nearest Se (at first 2.44 Å away) move about 0.15 Å inwards.", "Se on Hg (4+), Se on Hg (3+), Se on Zn (4+), Se on Zn (3+), Hg on Se (4+) and Hg on Se (3+) are left out, since each doesn't hold that charge here, and takes electrons from the valence band or from distant atoms. Whether a defect holds a charge was tested only in PBEsol or r²SCAN, so a state that is left out might be held with the Fermi level between r²SCAN's band edge and HSE06's. The p-type limit lies beyond r²SCAN's own band edge, so such a state could pin the Fermi level sooner. A hole or an electron in a wide orbital that is made of a band's own states is taken to move with that band's edge from r²SCAN to HSE06. The formation energies above include that change, which is 0.30 eV for the Hg vacancy (−, spin 1/2) and 0.30 eV for the Zn vacancy (−, spin 1/2)."]}, "run_times": {"this_property": ["Our DFT code, r²SCAN single point, 2 runs (16 atoms): 26 s (36 k-points) and 62 s (96 k-points) on 4 vCPUs (Intel Xeon).", "Our DFT code, r²SCAN single point with band energies (16 atoms, 36 k-points, bands at 72 k-points): 19 s on 16 vCPUs (AMD EPYC).", "Our DFT code, r²SCAN single point with band energies, 2 runs (16 atoms): 12 s (36 k-points, bands at 5 k-points) and 51 s (54 k-points, bands at 4 k-points) on 4 vCPUs.", "Our DFT code, HSE06 single point (16 atoms, 54 k-points): 4.9 min on 16 vCPUs (AMD EPYC).", "Our DFT code, r²SCAN DFPT Γ-point phonons, permittivity and Born charges with their ground state (16 atoms, 72 k-points, 150-point k-mesh for the density and further k-points of its own for the field's response): 16 min on 4 vCPUs (Intel Xeon 6975P-C).", "pydefect, finite-size charge corrections, 118 runs: 1 to 4 s each on 4 vCPUs (AMD EPYC), summing to 4.6 min.", "Its runs, timed or not, include those on the perfect crystal, and any on an element, but not those behind its hull of competing phases."]}}